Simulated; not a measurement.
{"material": "amorphous Be₀.₉P₀.₁O₁.₁₅ on 4H-SiC", "family": "amorphous insulators on GaN and silicon carbide", "design": {"channel": "4H-SiC", "host": "Be", "guest": "P", "share": 0.1, "nitrogen": 0}, "what": "one periodic stack of amorphous Be₀.₉P₀.₁O₁.₁₅ and 4H-SiC(0001), with two interfaces", "formula": "Be56C120H24O83P6Si120", "method": "Quenched from the melt with the learned potential PET-MAD, and partly relaxed in r²SCAN with the channel's inner planes held. The barriers use this stack's line-up, HSE06 edges for the channel, and dielectric-dependent PBE0 edges for the vibrating glass. The channel is two mirrored halves, whose backs are capped with hydrogen and face each other across a gap.", "check_against_measurements": {"summary": "Barriers for holes were compared with 18 photoemission values from three groups, mostly of simple oxides on GaN. A change of insulator within one group's values was 0.63 eV off, against 1.03 eV for predicting no change, but among the metal oxides alone it was hardly better than predicting no change. Barriers for electrons failed the same check (1.6 eV off, no better than no change), and oxynitrides, the interface's own dipole and the other properties are unchecked.", "properties": {"barrier for holes": {"bar": "missed, with an error in a change of 0.63 eV, where 0.5 was allowed and predicting no change gives 1.03", "least_change_taken_as_resolved": "0.65 eV"}}, "failed": {"barrier for electrons": "an error in a change of 1.63 eV, against a bar of 0.50 and 1.60 for predicting no change"}}, "known_limit": "Against 12 measured cases on GaN and SiC, ten of this method's conduction edges were within about 0.8 eV, as often high as low. MgO's was about 3 eV too low, and that of an oxide of Al and Ti 1.5 eV too high. So a change in the barrier for electrons between insulators was no better than predicting none.", "caveats": ["By our own rule, a cell is partly crystallised if its cations' strongest Bragg peak is over half a perfect crystal's. Glassy ones have 0.15 to 0.4 of it, and some lie between.", "The hybrid's gaps of these glasses can miss those of real films by about 2 eV either way. Silica's is 9.9 eV against a measured 8.9 (Afanas'ev and Stesmans, 2000), and MgO's barriers on GaN are 2.3 eV for holes and 0.1 for electrons, against a measured 1.2 and 2.8 (Supardan and colleagues, 2019)."], "quench_ps": 15.0, "partly_crystallised": false, "strongest_bragg_peak_of_the_cations": 0.198, "barriers_ev": {"electrons": 2.276, "holes": 3.229}, "r2scan_gap_at_one_k_point_ev": 0.012, "largest_force_left_ev_angstrom": 0.259, "structure_from_learned_potential": {"lattice_angstrom": [[9.228, 5.328, 0.0], [-9.228, 5.328, 0.0], [0.0, 0.0, 43.911]], "sites_fractional": [["Si", 0.0049, 0.5074, 0.6236], ["Si", 0.1708, 0.8432, 0.6236], ["Si", 0.9937, 0.9987, 0.6257], ["Si", 0.1661, 0.3321, 0.626], ["Si", 0.3353, 0.6766, 0.6245], ["Si", 0.3334, 0.1699, 0.6246], ["Si", 0.504, 0.5056, 0.6252], ["Si", 0.6664, 0.8415, 0.6246], ["Si", 0.5032, 0.0073, 0.6232], ["Si", 0.6755, 0.3428, 0.6237], ["Si", 0.8403, 0.6718, 0.6258], ["Si", 0.8302, 0.1722, 0.6259], ["C", 0.1697, 0.6741, 0.6094], ["C", 0.3358, 0.0063, 0.6092], ["C", 0.1642, 0.1672, 0.6104], ["C", 0.3339, 0.5037, 0.6119], ["C", 0.5002, 0.8372, 0.6087], ["C", 0.5034, 0.3389, 0.6106], ["C", 0.671, 0.6727, 0.6115], ["C", 0.8325, 0.006, 0.6101], ["C", 0.6679, 0.1735, 0.6088], ["C", 0.8388, 0.5076, 0.6089], ["C", 0.0017, 0.8373, 0.6099], ["C", 0.0027, 0.3371, 0.6111], ["Si", 0.1672, 0.6683, 0.5667], ["Si", 0.3336, 0.0011, 0.5667], ["Si", 0.1655, 0.1664, 0.5674], ["Si", 0.3333, 0.5004, 0.5677], ["Si", 0.5, 0.8338, 0.5666], ["Si", 0.5006, 0.3343, 0.5673], ["Si", 0.6676, 0.6676, 0.5677], ["Si", 0.8331, 0.0013, 0.5674], ["Si", 0.667, 0.1677, 0.5667], ["Si", 0.8343, 0.5014, 0.5667], ["Si", 0.0001, 0.8338, 0.5671], ["Si", 0.0004, 0.3333, 0.5676], ["C", 0.1667, 0.5, 0.5525], ["C", 0.3333, 0.8333, 0.5525], ["C", 0.1667, 1.0, 0.5525], ["C", 0.3333, 0.3333, 0.5525], ["C", 0.5, 0.6667, 0.5525], ["C", 0.5, 0.1667, 0.5525], ["C", 0.6667, 0.5, 0.5525], ["C", 0.8333, 0.8333, 0.5525], ["C", 0.6667, 1.0, 0.5525], ["C", 0.8333, 0.3333, 0.5525], ["C", 0.0, 0.6667, 0.5525], ["C", 0.0, 0.1667, 0.5525], ["Si", 0.1667, 0.5, 0.5094], ["Si", 0.3333, 0.8333, 0.5094], ["Si", 0.1667, 1.0, 0.5094], ["Si", 0.3333, 0.3333, 0.5094], ["Si", 0.5, 0.6667, 0.5094], ["Si", 0.5, 0.1667, 0.5094], ["Si", 0.6667, 0.5, 0.5094], ["Si", 0.8333, 0.8333, 0.5094], ["Si", 0.6667, 1.0, 0.5094], ["Si", 0.8333, 0.3333, 0.5094], ["Si", 0.0, 0.6667, 0.5094], ["Si", 0.0, 0.1667, 0.5094], ["C", 0.1667, 0.6667, 0.495], ["C", 0.3333, 0.0, 0.495], ["C", 0.1667, 0.1667, 0.495], ["C", 0.3333, 0.5, 0.495], ["C", 0.5, 0.8333, 0.495], ["C", 0.5, 0.3333, 0.495], ["C", 0.6667, 0.6667, 0.495], ["C", 0.8333, 0.0, 0.495], ["C", 0.6667, 0.1667, 0.495], ["C", 0.8333, 0.5, 0.495], ["C", 0.0, 0.8333, 0.495], ["C", 0.0, 0.3333, 0.495], ["Si", 0.1667, 0.6667, 0.452], ["Si", 0.3333, 0.0, 0.452], ["Si", 0.1667, 0.1667, 0.452], ["Si", 0.3333, 0.5, 0.452], ["Si", 0.5, 0.8333, 0.452], ["Si", 0.5, 0.3333, 0.452], ["Si", 0.6667, 0.6667, 0.452], ["Si", 0.8333, 0.0, 0.452], ["Si", 0.6667, 0.1667, 0.452], ["Si", 0.8333, 0.5, 0.452], ["Si", 0.0, 0.8333, 0.452], ["Si", 0.0, 0.3333, 0.452], ["C", 1.0, 0.5, 0.4378], ["C", 0.1667, 0.8333, 0.4378], ["C", 0.0, 0.0, 0.4378], ["C", 0.1667, 0.3333, 0.4378], ["C", 0.3333, 0.6667, 0.4378], ["C", 0.3333, 0.1667, 0.4378], ["C", 0.5, 0.5, 0.4378], ["C", 0.6667, 0.8333, 0.4378], ["C", 0.5, 1.0, 0.4378], ["C", 0.6667, 0.3333, 0.4378], ["C", 0.8333, 0.6667, 0.4378], ["C", 0.8333, 0.1667, 0.4378], ["Si", 1.0, 0.5, 0.3947], ["Si", 0.1667, 0.8333, 0.3947], ["Si", 0.0, 0.0, 0.3947], ["Si", 0.1667, 0.3333, 0.3947], ["Si", 0.3333, 0.6667, 0.3947], ["Si", 0.3333, 0.1667, 0.3947], ["Si", 0.5, 0.5, 0.3947], ["Si", 0.6667, 0.8333, 0.3947], ["Si", 0.5, 1.0, 0.3947], ["Si", 0.6667, 0.3333, 0.3947], ["Si", 0.8333, 0.6667, 0.3947], ["Si", 0.8333, 0.1667, 0.3947], ["C", 0.1667, 0.6667, 0.3804], ["C", 0.3333, 0.0, 0.3804], ["C", 0.1667, 0.1667, 0.3804], ["C", 0.3333, 0.5, 0.3804], ["C", 0.5, 0.8333, 0.3804], ["C", 0.5, 0.3333, 0.3804], ["C", 0.6667, 0.6667, 0.3804], ["C", 0.8333, 0.0, 0.3804], ["C", 0.6667, 0.1667, 0.3804], ["C", 0.8333, 0.5, 0.3804], ["C", 0.0, 0.8333, 0.3804], ["C", 0.0, 0.3333, 0.3804], ["H", 0.1667, 0.6667, 0.356], ["H", 0.3333, 0.0, 0.356], ["H", 0.1667, 0.1667, 0.356], ["H", 0.3333, 0.5, 0.356], ["H", 0.5, 0.8333, 0.356], ["H", 0.5, 0.3333, 0.356], ["H", 0.6667, 0.6667, 0.356], ["H", 0.8333, 0.0, 0.356], ["H", 0.6667, 0.1667, 0.356], ["H", 0.8333, 0.5, 0.356], ["H", 0.0, 0.8333, 0.356], ["H", 0.0, 0.3333, 0.356], ["Si", 0.9991, 0.5052, 0.0004], ["Si", 0.168, 0.8342, 0.0018], ["Si", 0.0043, 0.9991, 0.9977], ["Si", 0.1667, 0.3268, 0.997], ["Si", 0.3261, 0.6644, 0.0006], ["Si", 0.3395, 0.1653, 0.0021], ["Si", 0.4984, 0.4951, 0.0009], ["Si", 0.6546, 0.8232, 0.9983], ["Si", 0.496, 0.9933, 0.0016], ["Si", 0.6691, 0.3362, 0.9997], ["Si", 0.8264, 0.6667, 0.999], ["Si", 0.83, 0.1627, 0.9999], ["C", 0.1641, 0.6657, 0.0162], ["C", 0.3333, 0.998, 0.0167], ["C", 0.168, 0.164, 0.0141], ["C", 0.3299, 0.497, 0.013], ["C", 0.4966, 0.8287, 0.0154], ["C", 0.5024, 0.3333, 0.0158], ["C", 0.6622, 0.6648, 0.015], ["C", 0.8305, 0.9938, 0.012], ["C", 0.6646, 0.1653, 0.0139], ["C", 0.8318, 0.5019, 0.0146], ["C", 0.9971, 0.8311, 0.0135], ["C", 0.9992, 0.3325, 0.0124], ["Si", 0.1663, 0.6665, 0.058], ["Si", 0.3333, 0.9997, 0.0583], ["Si", 0.1666, 0.1662, 0.0569], ["Si", 0.3324, 0.4991, 0.0566], ["Si", 0.4997, 0.8322, 0.0576], ["Si", 0.5007, 0.3336, 0.0578], ["Si", 0.666, 0.6667, 0.0573], ["Si", 0.8327, 0.9983, 0.0562], ["Si", 0.6663, 0.1668, 0.0571], ["Si", 0.8329, 0.5007, 0.0572], ["Si", 0.9991, 0.833, 0.0568], ["Si", 0.0002, 0.3331, 0.0564], ["C", 0.1667, 0.5, 0.0716], ["C", 0.3333, 0.8333, 0.0716], ["C", 0.1667, 1.0, 0.0716], ["C", 0.3333, 0.3333, 0.0716], ["C", 0.5, 0.6667, 0.0716], ["C", 0.5, 0.1667, 0.0716], ["C", 0.6667, 0.5, 0.0716], ["C", 0.8333, 0.8333, 0.0716], ["C", 0.6667, 1.0, 0.0716], ["C", 0.8333, 0.3333, 0.0716], ["C", 0.0, 0.6667, 0.0716], ["C", 0.0, 0.1667, 0.0716], ["Si", 0.1667, 0.5, 0.1147], ["Si", 0.3333, 0.8333, 0.1147], ["Si", 0.1667, 1.0, 0.1147], ["Si", 0.3333, 0.3333, 0.1147], ["Si", 0.5, 0.6667, 0.1147], ["Si", 0.5, 0.1667, 0.1147], ["Si", 0.6667, 0.5, 0.1147], ["Si", 0.8333, 0.8333, 0.1147], ["Si", 0.6667, 1.0, 0.1147], ["Si", 0.8333, 0.3333, 0.1147], ["Si", 0.0, 0.6667, 0.1147], ["Si", 0.0, 0.1667, 0.1147], ["C", 0.1667, 0.6667, 0.129], ["C", 0.3333, 0.0, 0.129], ["C", 0.1667, 0.1667, 0.129], ["C", 0.3333, 0.5, 0.129], ["C", 0.5, 0.8333, 0.129], ["C", 0.5, 0.3333, 0.129], ["C", 0.6667, 0.6667, 0.129], ["C", 0.8333, 0.0, 0.129], ["C", 0.6667, 0.1667, 0.129], ["C", 0.8333, 0.5, 0.129], ["C", 0.0, 0.8333, 0.129], ["C", 0.0, 0.3333, 0.129], ["Si", 0.1667, 0.6667, 0.172], ["Si", 0.3333, 0.0, 0.172], ["Si", 0.1667, 0.1667, 0.172], ["Si", 0.3333, 0.5, 0.172], ["Si", 0.5, 0.8333, 0.172], ["Si", 0.5, 0.3333, 0.172], ["Si", 0.6667, 0.6667, 0.172], ["Si", 0.8333, 0.0, 0.172], ["Si", 0.6667, 0.1667, 0.172], ["Si", 0.8333, 0.5, 0.172], ["Si", 0.0, 0.8333, 0.172], ["Si", 0.0, 0.3333, 0.172], ["C", 1.0, 0.5, 0.1862], ["C", 0.1667, 0.8333, 0.1862], ["C", 0.0, 0.0, 0.1862], ["C", 0.1667, 0.3333, 0.1862], ["C", 0.3333, 0.6667, 0.1862], ["C", 0.3333, 0.1667, 0.1862], ["C", 0.5, 0.5, 0.1862], ["C", 0.6667, 0.8333, 0.1862], ["C", 0.5, 1.0, 0.1862], ["C", 0.6667, 0.3333, 0.1862], ["C", 0.8333, 0.6667, 0.1862], ["C", 0.8333, 0.1667, 0.1862], ["Si", 1.0, 0.5, 0.2294], ["Si", 0.1667, 0.8333, 0.2294], ["Si", 0.0, 0.0, 0.2294], ["Si", 0.1667, 0.3333, 0.2294], ["Si", 0.3333, 0.6667, 0.2294], ["Si", 0.3333, 0.1667, 0.2294], ["Si", 0.5, 0.5, 0.2294], ["Si", 0.6667, 0.8333, 0.2294], ["Si", 0.5, 1.0, 0.2294], ["Si", 0.6667, 0.3333, 0.2294], ["Si", 0.8333, 0.6667, 0.2294], ["Si", 0.8333, 0.1667, 0.2294], ["C", 0.1667, 0.6667, 0.2437], ["C", 0.3333, 0.0, 0.2437], ["C", 0.1667, 0.1667, 0.2437], ["C", 0.3333, 0.5, 0.2437], ["C", 0.5, 0.8333, 0.2437], ["C", 0.5, 0.3333, 0.2437], ["C", 0.6667, 0.6667, 0.2437], ["C", 0.8333, 0.0, 0.2437], ["C", 0.6667, 0.1667, 0.2437], ["C", 0.8333, 0.5, 0.2437], ["C", 0.0, 0.8333, 0.2437], ["C", 0.0, 0.3333, 0.2437], ["H", 0.1667, 0.6667, 0.2681], ["H", 0.3333, 0.0, 0.2681], ["H", 0.1667, 0.1667, 0.2681], ["H", 0.3333, 0.5, 0.2681], ["H", 0.5, 0.8333, 0.2681], ["H", 0.5, 0.3333, 0.2681], ["H", 0.6667, 0.6667, 0.2681], ["H", 0.8333, 0.0, 0.2681], ["H", 0.6667, 0.1667, 0.2681], ["H", 0.8333, 0.5, 0.2681], ["H", 0.0, 0.8333, 0.2681], ["H", 0.0, 0.3333, 0.2681], ["O", 0.8673, 0.5529, 0.9155], ["Be", 0.1831, 0.2132, 0.8217], ["Be", 0.2974, 0.8521, 0.9054], ["O", 0.3796, 0.165, 0.9662], ["Be", 0.6138, 0.9003, 0.9117], ["Be", 0.3506, 0.0033, 0.9522], ["Be", 0.3985, 0.4509, 0.8043], ["O", 0.1654, 0.4992, 0.7071], ["O", 0.9481, 0.8829, 0.8018], ["O", 0.3125, 0.9621, 0.7119], ["O", 0.809, 0.1437, 0.9631], ["O", 0.569, 0.442, 0.8637], ["Be", 0.7484, 0.6648, 0.7238], ["O", 0.4859, 0.8704, 0.8002], ["O", 0.3444, 0.148, 0.8685], ["O", 0.7112, 0.3612, 0.6604], ["Be", 0.8593, 0.5164, 0.6755], ["O", 0.3341, 0.3429, 0.8302], ["Be", 0.1659, 0.0676, 0.8756], ["O", 0.3823, 0.5896, 0.8049], ["P", 0.9422, 0.0749, 0.843], ["Be", 0.573, 0.4533, 0.8988], ["Be", 0.6239, 0.0539, 0.7203], ["Be", 0.4922, 0.8579, 0.673], ["O", 0.3617, 0.3536, 0.7064], ["O", 0.0029, 0.5384, 0.9641], ["Be", 0.1135, 0.699, 0.7771], ["Be", 0.9167, 0.8526, 0.6858], ["Be", 0.3566, 0.0205, 0.8523], ["Be", 0.4368, 0.8378, 0.8706], ["P", 0.9233, 0.1473, 0.7386], ["O", 0.3675, 0.6886, 0.7515], ["O", 0.4485, 0.8266, 0.9124], ["O", 0.1974, 0.1316, 0.7905], ["O", 0.4794, 0.3129, 0.9163], ["O", 0.5491, 0.887, 0.7067], ["Be", 0.2788, 0.0305, 0.7888], ["P", 0.4958, 0.4993, 0.6985], ["O", 0.3455, 0.0061, 0.9182], ["O", 0.2294, 0.7095, 0.8169], ["O", 0.3531, 0.012, 0.8181], ["O", 0.8551, 0.6649, 0.6631], ["Be", 0.0102, 0.4802, 0.839], ["Be", 0.3378, 0.8701, 0.802], ["O", 0.7028, 0.0724, 0.9121], ["O", 0.5068, 0.5035, 0.6628], ["O", 0.1387, 0.7045, 0.703], ["O", 0.6079, 0.7848, 0.9611], ["O", 0.6557, 0.2119, 0.71], ["Be", 0.6129, 0.9741, 0.7753], ["O", 0.7962, 0.6748, 0.9626], ["O", 0.059, 0.221, 0.7191], ["Be", 0.2787, 0.2627, 0.6779], ["Be", 0.8973, 0.7429, 0.7832], ["Be", 0.0147, 0.0385, 0.7872], ["O", 0.9362, 0.8196, 0.9121], ["Be", 0.8521, 0.501, 0.8024], ["Be", 0.0148, 0.6025, 0.8983], ["O", 0.4752, 0.9654, 0.9649], ["Be", 0.7038, 0.7341, 0.8857], ["Be", 0.2211, 0.5829, 0.739], ["Be", 0.1748, 0.6056, 0.6805], ["O", 0.7964, 0.7124, 0.8581], ["Be", 0.8581, 0.2415, 0.7961], ["O", 0.5702, 0.9827, 0.857], ["Be", 0.926, 0.8642, 0.8359], ["O", 0.4859, 0.626, 0.7097], ["O", 0.1564, 0.7032, 0.9153], ["O", 0.1736, 0.3188, 0.664], ["O", 0.8623, 0.1387, 0.8601], ["Be", 0.94, 0.7831, 0.879], ["O", 0.8668, 0.4964, 0.7113], ["O", 0.5131, 0.4843, 0.964], ["O", 0.3894, 0.1362, 0.7604], ["O", 0.7046, 0.5022, 0.8101], ["P", 0.2892, 0.6125, 0.8304], ["O", 0.8137, 0.1816, 0.662], ["O", 0.7866, 0.0654, 0.719], ["Be", 0.1237, 0.3489, 0.6966], ["O", 0.1851, 0.8687, 0.6608], ["O", 0.0225, 0.6069, 0.8622], ["O", 0.6537, 0.6175, 0.9131], ["O", 0.3081, 0.6782, 0.9638], ["O", 0.694, 0.8679, 0.8874], ["O", 0.2423, 0.8718, 0.7726], ["O", 0.0249, 0.0089, 0.961], ["Be", 0.8487, 0.4423, 0.9405], ["O", 0.5101, 0.0052, 0.6597], ["Be", 0.8333, 0.6682, 0.9271], ["O", 0.1665, 0.3064, 0.961], ["O", 0.9656, 0.153, 0.9197], ["O", 0.1069, 0.1467, 0.8552], ["Be", 0.1389, 0.7711, 0.855], ["O", 0.7156, 0.0922, 0.8006], ["O", 0.1545, 0.4707, 0.8384], ["O", 0.2986, 0.8662, 0.8686], ["O", 0.8939, 0.3893, 0.8148], ["O", 0.8783, 0.3317, 0.9231], ["O", 0.3278, 0.1755, 0.6609], ["O", 0.189, 0.8453, 0.9652], ["Be", 0.4461, 0.8098, 0.9483], ["Be", 0.5543, 0.1893, 0.7542], ["Be", 0.595, 0.9952, 0.8226], ["O", 0.3325, 0.6994, 0.6618], ["O", 0.3911, 0.6846, 0.8568], ["Be", 0.5108, 0.3269, 0.9503], ["O", 0.9982, 0.1595, 0.8108], ["P", 0.1726, 0.8606, 0.6961], ["O", 0.5399, 0.0341, 0.752], ["P", 0.8453, 0.1799, 0.9284], ["Be", 0.6271, 0.6394, 0.9486], ["O", 0.6331, 0.5098, 0.7123], ["O", 0.9656, 0.9726, 0.6615], ["Be", 0.6148, 0.4328, 0.7801], ["Be", 0.4203, 0.3106, 0.8537], ["O", 0.669, 0.3509, 0.7593], ["O", 0.0157, 0.5254, 0.6606], ["O", 0.4537, 0.4013, 0.7775], ["Be", 0.7021, 0.8975, 0.6948], ["Be", 0.7799, 0.851, 0.7488], ["Be", 0.0193, 0.5666, 0.7239], ["O", 0.9261, 0.0189, 0.7563], ["Be", 0.3587, 0.9753, 0.7462], ["Be", 0.7002, 0.2185, 0.6761], ["Be", 0.4688, 0.7371, 0.7794], ["Be", 0.7275, 0.3681, 0.7252], ["Be", 0.3565, 0.1502, 0.9068], ["O", 0.6786, 0.3551, 0.9625], ["O", 0.1672, 0.0973, 0.9123], ["O", 0.9679, 0.6555, 0.7931], ["Be", 0.6935, 0.5484, 0.8428], ["O", 0.0696, 0.8832, 0.8587], ["O", 0.0462, 0.8746, 0.707], ["O", 0.7809, 0.817, 0.7091], ["Be", 0.1554, 0.6818, 0.9498], ["O", 0.0917, 0.5799, 0.7547], ["O", 0.6425, 0.8466, 0.6609], ["O", 0.9136, 0.2505, 0.7611], ["Be", 0.3411, 0.2417, 0.7705], ["Be", 0.5018, 0.757, 0.7302], ["Be", 0.1061, 0.1798, 0.9371], ["O", 0.7946, 0.7114, 0.7566], ["Be", 0.7144, 0.0231, 0.8742], ["Be", 0.0465, 0.9558, 0.9289], ["O", 0.6274, 0.8338, 0.7604]]}, "structure_after_r2scan": {"lattice_angstrom": [[9.228, 5.328, 0.0], [-9.228, 5.328, 0.0], [0.0, 0.0, 43.911]], "sites_fractional": [["Si", 0.0035, 0.5053, 0.6234], ["Si", 0.1698, 0.841, 0.6236], ["Si", 0.9925, 0.9962, 0.6254], ["Si", 0.1647, 0.3303, 0.6257], ["Si", 0.3328, 0.6726, 0.6243], ["Si", 0.3321, 0.1675, 0.6244], ["Si", 0.5016, 0.5027, 0.625], ["Si", 0.6647, 0.8387, 0.6243], ["Si", 0.5012, 0.0039, 0.6232], ["Si", 0.6737, 0.3402, 0.6235], ["Si", 0.8386, 0.6699, 0.6256], ["Si", 0.8303, 0.1704, 0.6255], ["C", 0.1678, 0.6719, 0.6094], ["C", 0.3341, 0.0038, 0.6091], ["C", 0.1621, 0.1648, 0.6103], ["C", 0.3323, 0.5011, 0.6117], ["C", 0.498, 0.834, 0.6086], ["C", 0.5017, 0.3364, 0.6106], ["C", 0.6687, 0.6697, 0.6115], ["C", 0.8307, 0.0036, 0.6099], ["C", 0.6659, 0.1706, 0.6089], ["C", 0.8367, 0.505, 0.6089], ["C", 0.0007, 0.8348, 0.6097], ["C", 0.0013, 0.3352, 0.6108], ["Si", 0.1672, 0.6682, 0.5667], ["Si", 0.3338, 0.001, 0.5667], ["Si", 0.1655, 0.1661, 0.5674], ["Si", 0.3332, 0.5003, 0.5677], ["Si", 0.4998, 0.8335, 0.5666], ["Si", 0.5007, 0.334, 0.5673], ["Si", 0.6675, 0.6674, 0.5677], ["Si", 0.8332, 0.0013, 0.5673], ["Si", 0.6669, 0.1675, 0.5667], ["Si", 0.8343, 0.5015, 0.5666], ["Si", 0.0003, 0.8337, 0.5671], ["Si", 0.0005, 0.3334, 0.5675], ["C", 0.1667, 0.5, 0.5525], ["C", 0.3333, 0.8333, 0.5525], ["C", 0.1667, 1.0, 0.5525], ["C", 0.3333, 0.3333, 0.5525], ["C", 0.5, 0.6667, 0.5525], ["C", 0.5, 0.1667, 0.5525], ["C", 0.6667, 0.5, 0.5525], ["C", 0.8333, 0.8333, 0.5525], ["C", 0.6667, 1.0, 0.5525], ["C", 0.8333, 0.3333, 0.5525], ["C", 0.0, 0.6667, 0.5525], ["C", 0.0, 0.1667, 0.5525], ["Si", 0.1667, 0.5, 0.5094], ["Si", 0.3333, 0.8333, 0.5094], ["Si", 0.1667, 1.0, 0.5094], ["Si", 0.3333, 0.3333, 0.5094], ["Si", 0.5, 0.6667, 0.5094], ["Si", 0.5, 0.1667, 0.5094], ["Si", 0.6667, 0.5, 0.5094], ["Si", 0.8333, 0.8333, 0.5094], ["Si", 0.6667, 1.0, 0.5094], ["Si", 0.8333, 0.3333, 0.5094], ["Si", 0.0, 0.6667, 0.5094], ["Si", 0.0, 0.1667, 0.5094], ["C", 0.1667, 0.6667, 0.495], ["C", 0.3333, 0.0, 0.495], ["C", 0.1667, 0.1667, 0.495], ["C", 0.3333, 0.5, 0.495], ["C", 0.5, 0.8333, 0.495], ["C", 0.5, 0.3333, 0.495], ["C", 0.6667, 0.6667, 0.495], ["C", 0.8333, 0.0, 0.495], ["C", 0.6667, 0.1667, 0.495], ["C", 0.8333, 0.5, 0.495], ["C", 0.0, 0.8333, 0.495], ["C", 0.0, 0.3333, 0.495], ["Si", 0.1667, 0.6667, 0.452], ["Si", 0.3333, 0.0, 0.452], ["Si", 0.1667, 0.1667, 0.452], ["Si", 0.3333, 0.5, 0.452], ["Si", 0.5, 0.8333, 0.452], ["Si", 0.5, 0.3333, 0.452], ["Si", 0.6667, 0.6667, 0.452], ["Si", 0.8333, 0.0, 0.452], ["Si", 0.6667, 0.1667, 0.452], ["Si", 0.8333, 0.5, 0.452], ["Si", 0.0, 0.8333, 0.452], ["Si", 0.0, 0.3333, 0.452], ["C", 1.0, 0.5, 0.4378], ["C", 0.1667, 0.8333, 0.4378], ["C", 0.0, 0.0, 0.4378], ["C", 0.1667, 0.3333, 0.4378], ["C", 0.3333, 0.6667, 0.4378], ["C", 0.3333, 0.1667, 0.4378], ["C", 0.5, 0.5, 0.4378], ["C", 0.6667, 0.8333, 0.4378], ["C", 0.5, 1.0, 0.4378], ["C", 0.6667, 0.3333, 0.4378], ["C", 0.8333, 0.6667, 0.4378], ["C", 0.8333, 0.1667, 0.4378], ["Si", 1.0, 0.5, 0.3947], ["Si", 0.1667, 0.8333, 0.3947], ["Si", 0.0, 0.0, 0.3947], ["Si", 0.1667, 0.3333, 0.3947], ["Si", 0.3333, 0.6667, 0.3947], ["Si", 0.3333, 0.1667, 0.3947], ["Si", 0.5, 0.5, 0.3947], ["Si", 0.6667, 0.8333, 0.3947], ["Si", 0.5, 1.0, 0.3947], ["Si", 0.6667, 0.3333, 0.3947], ["Si", 0.8333, 0.6667, 0.3947], ["Si", 0.8333, 0.1667, 0.3947], ["C", 0.1667, 0.6667, 0.3804], ["C", 0.3333, 0.0, 0.3804], ["C", 0.1667, 0.1667, 0.3804], ["C", 0.3333, 0.5, 0.3804], ["C", 0.5, 0.8333, 0.3804], ["C", 0.5, 0.3333, 0.3804], ["C", 0.6667, 0.6667, 0.3804], ["C", 0.8333, 0.0, 0.3804], ["C", 0.6667, 0.1667, 0.3804], ["C", 0.8333, 0.5, 0.3804], ["C", 0.0, 0.8333, 0.3804], ["C", 0.0, 0.3333, 0.3804], ["H", 0.1667, 0.6667, 0.356], ["H", 0.3333, 0.0, 0.356], ["H", 0.1667, 0.1667, 0.356], ["H", 0.3333, 0.5, 0.356], ["H", 0.5, 0.8333, 0.356], ["H", 0.5, 0.3333, 0.356], ["H", 0.6667, 0.6667, 0.356], ["H", 0.8333, 0.0, 0.356], ["H", 0.6667, 0.1667, 0.356], ["H", 0.8333, 0.5, 0.356], ["H", 0.0, 0.8333, 0.356], ["H", 0.0, 0.3333, 0.356], ["Si", 0.9994, 0.503, 0.0004], ["Si", 0.1676, 0.833, 0.0015], ["Si", 0.0038, 0.9986, 0.9978], ["Si", 0.1671, 0.3271, 0.9976], ["Si", 0.3266, 0.6632, 0.0006], ["Si", 0.3395, 0.1642, 0.0017], ["Si", 0.4988, 0.4942, 0.0004], ["Si", 0.6576, 0.8249, 0.9975], ["Si", 0.4968, 0.9929, 0.0012], ["Si", 0.6705, 0.3355, 0.9998], ["Si", 0.8287, 0.6668, 0.9987], ["Si", 0.8312, 0.163, 0.0003], ["C", 0.1642, 0.6648, 0.0159], ["C", 0.3333, 0.9968, 0.0163], ["C", 0.1681, 0.1628, 0.014], ["C", 0.3309, 0.4965, 0.013], ["C", 0.498, 0.8279, 0.0148], ["C", 0.5023, 0.3321, 0.0155], ["C", 0.6632, 0.6647, 0.0141], ["C", 0.8312, 0.9941, 0.0119], ["C", 0.665, 0.1642, 0.0138], ["C", 0.8327, 0.5016, 0.0144], ["C", 0.9976, 0.8308, 0.0133], ["C", 0.9993, 0.3316, 0.0128], ["Si", 0.1663, 0.6665, 0.0579], ["Si", 0.3334, 0.9996, 0.0581], ["Si", 0.1669, 0.166, 0.0568], ["Si", 0.3329, 0.4993, 0.0566], ["Si", 0.5002, 0.8323, 0.0573], ["Si", 0.5008, 0.3335, 0.0577], ["Si", 0.6662, 0.6669, 0.0569], ["Si", 0.8328, 0.9982, 0.0562], ["Si", 0.6662, 0.1666, 0.057], ["Si", 0.8333, 0.5009, 0.0571], ["Si", 0.9994, 0.833, 0.0567], ["Si", 0.0004, 0.3333, 0.0565], ["C", 0.1667, 0.5, 0.0716], ["C", 0.3333, 0.8333, 0.0716], ["C", 0.1667, 1.0, 0.0716], ["C", 0.3333, 0.3333, 0.0716], ["C", 0.5, 0.6667, 0.0716], ["C", 0.5, 0.1667, 0.0716], ["C", 0.6667, 0.5, 0.0716], ["C", 0.8333, 0.8333, 0.0716], ["C", 0.6667, 1.0, 0.0716], ["C", 0.8333, 0.3333, 0.0716], ["C", 0.0, 0.6667, 0.0716], ["C", 0.0, 0.1667, 0.0716], ["Si", 0.1667, 0.5, 0.1147], ["Si", 0.3333, 0.8333, 0.1147], ["Si", 0.1667, 1.0, 0.1147], ["Si", 0.3333, 0.3333, 0.1147], ["Si", 0.5, 0.6667, 0.1147], ["Si", 0.5, 0.1667, 0.1147], ["Si", 0.6667, 0.5, 0.1147], ["Si", 0.8333, 0.8333, 0.1147], ["Si", 0.6667, 1.0, 0.1147], ["Si", 0.8333, 0.3333, 0.1147], ["Si", 0.0, 0.6667, 0.1147], ["Si", 0.0, 0.1667, 0.1147], ["C", 0.1667, 0.6667, 0.129], ["C", 0.3333, 0.0, 0.129], ["C", 0.1667, 0.1667, 0.129], ["C", 0.3333, 0.5, 0.129], ["C", 0.5, 0.8333, 0.129], ["C", 0.5, 0.3333, 0.129], ["C", 0.6667, 0.6667, 0.129], ["C", 0.8333, 0.0, 0.129], ["C", 0.6667, 0.1667, 0.129], ["C", 0.8333, 0.5, 0.129], ["C", 0.0, 0.8333, 0.129], ["C", 0.0, 0.3333, 0.129], ["Si", 0.1667, 0.6667, 0.172], ["Si", 0.3333, 0.0, 0.172], ["Si", 0.1667, 0.1667, 0.172], ["Si", 0.3333, 0.5, 0.172], ["Si", 0.5, 0.8333, 0.172], ["Si", 0.5, 0.3333, 0.172], ["Si", 0.6667, 0.6667, 0.172], ["Si", 0.8333, 0.0, 0.172], ["Si", 0.6667, 0.1667, 0.172], ["Si", 0.8333, 0.5, 0.172], ["Si", 0.0, 0.8333, 0.172], ["Si", 0.0, 0.3333, 0.172], ["C", 1.0, 0.5, 0.1862], ["C", 0.1667, 0.8333, 0.1862], ["C", 0.0, 0.0, 0.1862], ["C", 0.1667, 0.3333, 0.1862], ["C", 0.3333, 0.6667, 0.1862], ["C", 0.3333, 0.1667, 0.1862], ["C", 0.5, 0.5, 0.1862], ["C", 0.6667, 0.8333, 0.1862], ["C", 0.5, 1.0, 0.1862], ["C", 0.6667, 0.3333, 0.1862], ["C", 0.8333, 0.6667, 0.1862], ["C", 0.8333, 0.1667, 0.1862], ["Si", 1.0, 0.5, 0.2294], ["Si", 0.1667, 0.8333, 0.2294], ["Si", 0.0, 0.0, 0.2294], ["Si", 0.1667, 0.3333, 0.2294], ["Si", 0.3333, 0.6667, 0.2294], ["Si", 0.3333, 0.1667, 0.2294], ["Si", 0.5, 0.5, 0.2294], ["Si", 0.6667, 0.8333, 0.2294], ["Si", 0.5, 1.0, 0.2294], ["Si", 0.6667, 0.3333, 0.2294], ["Si", 0.8333, 0.6667, 0.2294], ["Si", 0.8333, 0.1667, 0.2294], ["C", 0.1667, 0.6667, 0.2437], ["C", 0.3333, 0.0, 0.2437], ["C", 0.1667, 0.1667, 0.2437], ["C", 0.3333, 0.5, 0.2437], ["C", 0.5, 0.8333, 0.2437], ["C", 0.5, 0.3333, 0.2437], ["C", 0.6667, 0.6667, 0.2437], ["C", 0.8333, 0.0, 0.2437], ["C", 0.6667, 0.1667, 0.2437], ["C", 0.8333, 0.5, 0.2437], ["C", 0.0, 0.8333, 0.2437], ["C", 0.0, 0.3333, 0.2437], ["H", 0.1667, 0.6667, 0.2681], ["H", 0.3333, 0.0, 0.2681], ["H", 0.1667, 0.1667, 0.2681], ["H", 0.3333, 0.5, 0.2681], ["H", 0.5, 0.8333, 0.2681], ["H", 0.5, 0.3333, 0.2681], ["H", 0.6667, 0.6667, 0.2681], ["H", 0.8333, 0.0, 0.2681], ["H", 0.6667, 0.1667, 0.2681], ["H", 0.8333, 0.5, 0.2681], ["H", 0.0, 0.8333, 0.2681], ["H", 0.0, 0.3333, 0.2681], ["O", 0.8729, 0.5503, 0.9153], ["Be", 0.1807, 0.1926, 0.8203], ["Be", 0.2983, 0.8423, 0.9056], ["O", 0.3795, 0.1619, 0.9656], ["Be", 0.6256, 0.8813, 0.9167], ["Be", 0.3466, 0.9966, 0.9524], ["Be", 0.3964, 0.4369, 0.8046], ["O", 0.1549, 0.4911, 0.7081], ["O", 0.9448, 0.874, 0.8014], ["O", 0.3086, 0.9553, 0.7125], ["O", 0.8135, 0.1474, 0.9633], ["O", 0.5635, 0.4294, 0.8637], ["Be", 0.742, 0.6514, 0.7223], ["O", 0.4828, 0.8603, 0.8003], ["O", 0.3391, 0.1404, 0.8699], ["O", 0.7102, 0.358, 0.6603], ["Be", 0.8559, 0.5121, 0.6753], ["O", 0.3279, 0.3221, 0.8298], ["Be", 0.1827, 0.1078, 0.8807], ["O", 0.3873, 0.5803, 0.8049], ["P", 0.9358, 0.0687, 0.8411], ["Be", 0.5786, 0.4473, 0.8989], ["Be", 0.6204, 0.0441, 0.7197], ["Be", 0.4867, 0.8498, 0.6728], ["O", 0.3524, 0.3443, 0.7061], ["O", 0.0028, 0.5308, 0.9637], ["Be", 0.1118, 0.6951, 0.7789], ["Be", 0.9119, 0.8411, 0.6844], ["Be", 0.3289, 0.9961, 0.8537], ["Be", 0.4454, 0.823, 0.873], ["P", 0.9185, 0.135, 0.7376], ["O", 0.3582, 0.6783, 0.752], ["O", 0.4573, 0.8179, 0.9126], ["O", 0.1928, 0.1176, 0.789], ["O", 0.4905, 0.3064, 0.9163], ["O", 0.5419, 0.876, 0.7065], ["Be", 0.2789, 0.021, 0.7895], ["P", 0.487, 0.4895, 0.6984], ["O", 0.3442, 0.9972, 0.918], ["O", 0.2283, 0.6957, 0.819], ["O", 0.3462, 0.0014, 0.8195], ["O", 0.8537, 0.6629, 0.663], ["Be", 0.0115, 0.45, 0.8398], ["Be", 0.3367, 0.8608, 0.8042], ["O", 0.7051, 0.0583, 0.9131], ["O", 0.4995, 0.4967, 0.6627], ["O", 0.1346, 0.6987, 0.7031], ["O", 0.6178, 0.7907, 0.9592], ["O", 0.6572, 0.2044, 0.7096], ["Be", 0.6087, 0.9619, 0.7753], ["O", 0.8036, 0.6767, 0.9618], ["O", 0.0539, 0.2098, 0.7181], ["Be", 0.2698, 0.2531, 0.6777], ["Be", 0.883, 0.7333, 0.7818], ["Be", 0.012, 0.0264, 0.7858], ["O", 0.9493, 0.8209, 0.909], ["Be", 0.8514, 0.4922, 0.8053], ["Be", 0.0176, 0.5835, 0.8992], ["O", 0.4744, 0.9631, 0.9644], ["Be", 0.7151, 0.7238, 0.8862], ["Be", 0.2095, 0.5745, 0.7402], ["Be", 0.1697, 0.5988, 0.6808], ["O", 0.7952, 0.6889, 0.8587], ["Be", 0.8481, 0.233, 0.7939], ["O", 0.5799, 0.9586, 0.8571], ["Be", 0.9809, 0.787, 0.824], ["O", 0.4771, 0.6159, 0.7096], ["O", 0.1598, 0.6937, 0.9153], ["O", 0.1694, 0.3152, 0.6638], ["O", 0.8648, 0.1324, 0.8606], ["Be", 0.9473, 0.7768, 0.8754], ["O", 0.8608, 0.4913, 0.7112], ["O", 0.5163, 0.4829, 0.9635], ["O", 0.39, 0.1252, 0.7613], ["O", 0.7036, 0.4898, 0.8105], ["P", 0.2909, 0.5956, 0.8309], ["O", 0.8144, 0.1792, 0.6616], ["O", 0.7825, 0.0529, 0.7177], ["Be", 0.1202, 0.3432, 0.6968], ["O", 0.184, 0.8635, 0.661], ["O", 0.0323, 0.5676, 0.8638], ["O", 0.659, 0.6088, 0.913], ["O", 0.3089, 0.6755, 0.9637], ["O", 0.7063, 0.8577, 0.8901], ["O", 0.2393, 0.8614, 0.7738], ["O", 0.0206, 0.0071, 0.9606], ["Be", 0.8466, 0.4375, 0.9408], ["O", 0.5043, 0.996, 0.6595], ["Be", 0.846, 0.67, 0.9264], ["O", 0.1676, 0.3076, 0.9616], ["O", 0.9708, 0.1603, 0.9196], ["O", 0.0919, 0.1037, 0.8529], ["Be", 0.1516, 0.7309, 0.8553], ["O", 0.7139, 0.0806, 0.8002], ["O", 0.1578, 0.4474, 0.8351], ["O", 0.3069, 0.8514, 0.8692], ["O", 0.8951, 0.3788, 0.8138], ["O", 0.8655, 0.3233, 0.9214], ["O", 0.3221, 0.1691, 0.6607], ["O", 0.1871, 0.8418, 0.9646], ["Be", 0.4442, 0.8078, 0.9484], ["Be", 0.5536, 0.1776, 0.7554], ["Be", 0.5983, 0.9795, 0.8233], ["O", 0.3276, 0.6914, 0.6618], ["O", 0.3867, 0.6628, 0.8581], ["Be", 0.515, 0.3237, 0.9508], ["O", 0.9995, 0.1514, 0.81], ["P", 0.1696, 0.8551, 0.6962], ["O", 0.5387, 0.0238, 0.7516], ["P", 0.8442, 0.1769, 0.9286], ["Be", 0.6349, 0.6346, 0.9484], ["O", 0.6241, 0.4979, 0.7114], ["O", 0.9604, 0.9655, 0.661], ["Be", 0.6124, 0.4185, 0.7807], ["Be", 0.4195, 0.2989, 0.8537], ["O", 0.668, 0.3389, 0.7596], ["O", 0.0123, 0.5213, 0.6605], ["O", 0.4522, 0.3891, 0.7776], ["Be", 0.6959, 0.8859, 0.6944], ["Be", 0.7718, 0.8382, 0.7475], ["Be", 0.013, 0.5634, 0.724], ["O", 0.9208, 0.0068, 0.7555], ["Be", 0.3563, 0.9645, 0.7467], ["Be", 0.7062, 0.2195, 0.6761], ["Be", 0.4631, 0.7249, 0.7796], ["Be", 0.7258, 0.3575, 0.7254], ["Be", 0.3754, 0.147, 0.9074], ["O", 0.6808, 0.3538, 0.9624], ["O", 0.1699, 0.1061, 0.9146], ["O", 0.9676, 0.6623, 0.7987], ["Be", 0.69, 0.5368, 0.8437], ["O", 0.0733, 0.8261, 0.8525], ["O", 0.0423, 0.8691, 0.7064], ["O", 0.7745, 0.8044, 0.7082], ["Be", 0.1552, 0.6756, 0.9501], ["O", 0.0788, 0.5769, 0.7558], ["O", 0.6386, 0.8408, 0.6606], ["O", 0.9077, 0.2387, 0.7597], ["Be", 0.3399, 0.2308, 0.77], ["Be", 0.4923, 0.7455, 0.7301], ["Be", 0.1019, 0.1771, 0.9396], ["O", 0.7877, 0.6966, 0.7553], ["Be", 0.7166, 0.0046, 0.8769], ["Be", 0.0469, 0.9551, 0.9286], ["O", 0.6214, 0.8212, 0.7599]]}, "definitions": "The barrier for holes is the channel's valence edge less the insulator's, and that for electrons is the insulator's conduction edge less the channel's. By our own rule, the glass's valence edge passes over one filled level for every 20 anions, which in oxides usually puts it 0.2 to 0.7 eV under the highest, and with nitrogen can put it further. Its conduction edge passes over up to as many empty levels that are spread over fewer than ten atoms.", "run_times": ["r²SCAN and HSE06 on the channel's crystal (8 atoms): 8 s on 16 vCPUs (Intel Xeon).", "melt, quench and vibrations of the glass with PET-MAD, 6 runs (139 atoms): 3,218 to 3,987 s each on 4 vCPUs (AMD EPYC).", "r²SCAN relaxation of the glass in the DFT code, 6 runs (139 atoms): 128 to 317 s each on 16 vCPUs (Intel Xeon).", "levels of the glass in the DFT code, once with HSE06 and twice with dielectric-dependent PBE0, 6 runs (139 atoms): 158 to 400 s each on 16 vCPUs (AMD EPYC, Intel Xeon).", "melt and quench of the insulator on the channel with PET-MAD, 10 runs (313 atoms): 1,181 to 5,265 s each on 16 vCPUs (AMD EPYC, Intel Xeon).", "r²SCAN relaxation of the stack in the DFT code, 10 runs (409 atoms): 209 to 501 s each on 16 vCPUs (Intel Xeon)."]}